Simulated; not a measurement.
{"formula": "Mg2FeI6", "space_group": "C2/m", "property": "band gap", "method": {"name": "HSE06, without phonons or spin–orbit coupling, but for the values that name the coupling", "program": "dft", "known_error": "In our tests on 44 magnetic insulators of 3d metals, HSE06 missed the measured gap, mostly an edge of absorption, by 0.7 eV on average, and was usually too wide."}, "notes": ["Whether the gap is direct is judged in the zone of the magnetic cell, which is twice as large as the crystal's primitive cell and folds its bands.", "Excitations within a partly filled d shell can absorb light far below this gap.", "That is with the moments along c, and is only an estimate, since a magnet's band edges may be other states in the two methods.", "The remaining notes are on the crystal's structure and ground state.", "r²SCAN+U+rVV10 can choose the wrong magnetic order, or give one to a crystal that really has none.", "With a U, an order of the d orbitals can distort a crystal far more than it really does."], "caution": "The crystal's structure or ground state is in some doubt; see the notes after the results.", "structure": {"cell": {"a": 7.162, "b": 12.336, "c": 6.855, "beta": 90.06}, "sites": [["Mg", "4g", 0, 0.3337, 0], ["Fe", "2a", 0, 0, 0], ["I", "4i", 0.3291, 0, 0.7586], ["I", "8j", 0.1643, 0.1639, 0.2414]], "relaxed_in": "r²SCAN+U+rVV10 (U = 2.5 eV on Fe)", "starting_structure": "a calculated one from the Alexandria database"}, "values": {"band_gap_eV": 3.3, "gap_type": "indirect", "least_direct_gap_eV": 3.34, "band_gap_with_spin_orbit_eV": 3.05, "sizes_of_the_largest_moments_within_atomic_spheres_μB": {"Fe": 3.66}}, "ground_state": {"method": "r²SCAN+U+rVV10", "program": "dft", "energy_above_hull_meV_per_atom": 2, "band_gap_eV": 2.64, "band_gap_with_spin_orbit_eV": 2.39, "magnetic_order": "antiferromagnetic"}, "notes_on_the_results": {"notes": ["The gap with spin–orbit coupling is HSE06's, less the 0.25 eV that the coupling takes from the gap in r²SCAN+U+rVV10 on this structure.", "The remaining notes are on the crystal's structure and ground state.", "The crystal's structure is within 0.1 Å of space group P-31m.", "The crystal's relaxation began in space group P-31m with 9 atoms in the primitive cell, and didn't keep that symmetry.", "The ground state's band edges weren't searched for again with spin–orbit coupling, so its gap with that may be too wide."]}, "run_times": {"this_property": ["HSE06 single point with band energies (18 atoms, 12 k-points, bands at 9 k-points, spin-polarised): 74 s on 32 vCPUs (AMD EPYC)."]}}